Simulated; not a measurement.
{"formula": "EuMo6S8", "space_group": "P-1", "property": "orbital make-up of the electronic states", "method": {"name": "r²SCAN, with Löwdin's projections of the states", "program": "our DFT code", "known_error": "In our tests on 61 crystals, our DFT code and VASP agreed within 0.05 eV on a centre and 1 point on a share nine times in ten, but another choice of orbitals often changes a share by 10 to 60% of itself, and typically moves a centre by 0.1 eV, or by 0.3 for an early metal's d and 0.7 for a metal's p."}, "notes": ["Our DFT code projects the states on free atoms' orbitals, made orthogonal by Löwdin's method, and our own script averages over energy, so counts and shares are approximate.", "A shell's centre is the mean energy of the middle 80% of its filled states, over all its element's atoms, and its marks are the means around their 10% and 90% points. Its count includes its share of the bonds, so a formally empty shell has one too.", "Energies are from the Fermi level, and states are counted down to −12 eV, or −17 for Eu 5d, Mo 4d and S 3p. A shell may have gaps between its marks, so its centre is a mean and needn't be a level. Weight in a distant band can pull a mark far out, and the centre too.", "Densities of states are of both spins, and are converged to about 5%, except beside narrow peaks and in dips. Those at the Fermi level are averaged over about 0.1 eV, so beside a steep edge they take in its tail.", "The rest of the states lies in shells that aren't named, such as most elements' outer s, or in no orbital, as between the atoms. Most metals' empty p shells aren't projected on, so their neighbours' counts and shares take in part of that weight.", "The d shell of Eu is wide enough to take in part of the neighbours' states, so its weight in the filled states and at the Fermi level can be too high.", "These states are calculated without spin–orbit coupling, which would split Eu 4f.", "The remaining notes are on the crystal's structure and ground state.", "The crystal's structure is within 0.1 Å of space group R-3.", "r²SCAN puts Eu's filled 4f levels too high, which narrows the gap of a compound of divalent Eu or closes it, and its volume can be 5% too small.", "r²SCAN can choose the wrong magnetic order in a metal."], "caution": "The crystal's structure or ground state is in some doubt; see the notes after the results.", "values": {"filled_shells": {"Eu 5d": {"electrons_per_atom": 1.4, "centre_eV": null, "lower_mark_eV": null, "upper_mark_eV": -1.0}, "Eu 4f": {"electrons_per_atom": 6.7, "centre_eV": -0.5, "lower_mark_eV": -0.7, "upper_mark_eV": -0.2}, "Mo 4d": {"electrons_per_atom": 5.1, "centre_eV": -2.63, "lower_mark_eV": -6.9, "upper_mark_eV": -0.5}, "S 3p": {"electrons_per_atom": 4.5, "centre_eV": -3.79, "lower_mark_eV": -5.7, "upper_mark_eV": -1.5}}, "states_at_the_fermi_level_per_eV_per_atom": 0.73, "mean_states_per_eV_per_atom_in_ranges_from_the_fermi_level": {"−1.5 to 0 eV": 1.02, "−0.3 to 0 eV": 0.76, "0 to 0.3 eV": 0.41, "0 to 1.5 eV": 0.09}, "shares_at_the_fermi_level_percent": {"Mo 4d": 47, "Eu 4f": 28, "S 3p": 20, "Eu 5d": 1, "the rest": 4}, "states_at_the_fermi_level_per_eV_per_atom_of_its_element": {"Eu 5d": 0.13, "Eu 4f": 3.05, "Mo 4d": 0.86, "S 3p": 0.27}}, "structure": {"cell": {"a": 6.532, "b": 6.577, "c": 6.586, "alpha": 89.37, "beta": 89.4, "gamma": 88.88}, "sites": [["Eu", "1a", 0, 0, 0], ["Mo", "2i", 0.233, 0.561, 0.42], ["Mo", "2i", 0.4189, 0.23, 0.5615], ["Mo", "2i", 0.4376, 0.5815, 0.7697], ["S", "2i", 0.1262, 0.3791, 0.7446], ["S", "2i", 0.2463, 0.2412, 0.2441], ["S", "2i", 0.2561, 0.8751, 0.6224], ["S", "2i", 0.3788, 0.7423, 0.1262]], "relaxed_in": "r²SCAN", "starting_structure": "a measured one from the Crystallography Open Database"}, "ground_state": {"method": "r²SCAN", "program": "our DFT code", "energy_above_hull_meV_per_atom": 0, "magnetic_order": "ferromagnetic", "kind_of_order_is_decided_in_this_method": false}, "notes_on_the_results": {"notes": ["Part of Eu 5d lies far down, among the s bands, which pull its lower mark down to −13.5 eV, and can pull its centre too, which comes out at −5.57 eV, so neither is given as a value.", "Within 1.5 eV of the Fermi level the density of states, per eV and atom and averaged over about 0.1 eV, is highest (1.87) at −0.60 eV. It stays above half of that from −0.78 to −0.28 eV. Unaveraged, it is under 0.002, as in a gap or a very light band, from about +0.48 to +1.53 eV.", "The remaining notes are on the crystal's structure and ground state.", "The magnetic order is undecided, since the lowest states are too close to rank with confidence.", "The ground state's Fermi level lies about 0.4 eV below a gap of about 1.1 eV, with 2 holes between them for every 15 atoms."]}, "run_times": {"this_property": ["Our DFT code, r²SCAN single point with density of states (15 atoms, 6×6×6 k-mesh, 10×10×10 k-mesh for the density of states, spin-polarised): 3.6 min on 16 vCPUs (AMD EPYC)."]}}